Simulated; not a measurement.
{"formula": "NbIr", "space_group": "Pmma", "property": "plasma frequency and Fermi velocity", "method": {"name": "r²SCAN", "program": "The DFT code and BoltzTraP2 26.3.1", "known_error": "In our tests on 28 metals, its plasma frequencies missed the measured ones by 13% in the median and were mostly too high, most of all in the magnets Fe and FeSn, at 1.7 and 2.6 times the measured."}, "notes": ["BoltzTraP2 interpolated the bands from 1292 irreducible k-points. The sums over the Fermi surface are at 300 K, without spin–orbit coupling. The plasma frequency is Drude's, unscreened. All electrons are taken to have one mean free path λ, which isn't calculated. Correlations that make electrons heavier are left out.", "The remaining notes are on the crystal's structure and ground state.", "A real form can lie above another if it is made at high pressure or temperature. DFT can also misrank two forms, as r²SCAN puts rutile above anatase, and hcp Co above bcc."], "structure": {"cell": {"a": 13.749, "b": 2.856, "c": 4.846}, "sites": [["Nb", "2e", 0.25, 0, 0.0448], ["Nb", "4i", 0.0852, 0, 0.6701], ["Ir", "2f", 0.25, 0.5, 0.5354], ["Ir", "4j", 0.0824, 0.5, 0.1734]], "relaxed_in": "r²SCAN", "starting_structure": "a calculated one from the Materials Project"}, "values": {"plasma_frequency_eV": 5.59, "rms_fermi_velocity_1e5_m_per_s": 5.05, "resistivity_times_mean_free_path_1e-16_ohm_m2": 8.47, "lowest_plasma_frequency_eV": 4.64, "highest_plasma_frequency_eV": 6.25, "resistivity_times_mean_free_path_along_best_axis_1e-16_ohm_m2": 6.64, "resistivity_times_mean_free_path_along_worst_axis_1e-16_ohm_m2": 11.4}, "ground_state": {"method": "r²SCAN", "program": "dft", "energy_above_hull_meV_per_atom": 8, "magnetic_order": "none"}, "notes_on_the_results": {"notes": ["The plasma frequency is 6.25 eV along b, 5.75 along c and 4.64 along a, with a root mean square of 5.59.", "The resistivity times λ is 6.64 × 10⁻¹⁶ Ω m² along b, 8.60 along c and 11.4 along a, with a harmonic mean of 8.47.", "The remaining notes are on the crystal's structure and ground state.", "The crystal lies 8 meV per atom above another structure of this formula, in space group Cmcm."]}, "run_times": {"this_property": ["r²SCAN single point with band energies, 8 runs (12 atoms, 224 k-points): from 11 s (bands at 82 k-points) to 40 s (bands at 646 k-points) on 16 vCPUs (AMD EPYC), summing to 2.9 min.", "BoltzTraP2, band interpolation and Boltzmann transport, 4 runs (12 atoms, 17 bands): from 6 s (82 irreducible k-points) to 18 s (1,292 irreducible k-points) on 4 vCPUs (AMD EPYC), summing to 44 s.", "Together these used 49 vCPU-minutes."]}}